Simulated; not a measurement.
{"formula": "InGa3O6", "space_group": "P-1", "property": "a calculation that gave no result", "of": {"calculation": "a search for hops corrected by DFT", "settings": {"ion": "O", "by": "vacancy", "directions": 1}}, "method": {"name": "a search for hops corrected by DFT, for the crystal as relaxed in r²SCAN", "program": "UPET 0.3.1, and the DFT code"}, "notes": ["The remaining notes are on the crystal's structure and ground state.", "The gap in r²SCAN is typically 20 to 30% too narrow, by our tests."], "structure": {"cell": {"a": 6.289, "b": 6.498, "c": 6.677, "alpha": 72, "beta": 61.95, "gamma": 75.79}, "sites": [["In", "2i", 0.0768, 0.3118, 0.195], ["Ga", "2i", 0.1081, 0.1729, 0.7089], ["Ga", "2i", 0.4052, 0.8117, 0.2941], ["Ga", "2i", 0.4222, 0.6883, 0.8169], ["O", "2i", 0.0628, 0.6664, 0.0614], ["O", "2i", 0.1295, 0.9665, 0.2635], ["O", "2i", 0.2392, 0.3233, 0.4042], ["O", "2i", 0.3013, 0.6778, 0.6035], ["O", "2i", 0.3683, 0.0101, 0.7688], ["O", "2i", 0.4555, 0.3527, 0.9321]], "relaxed_in": "r²SCAN", "starting_structure": "an ordered model of a disordered alloy, made by putting other elements into a structure from the Materials Project or the Crystallography Open Database and relaxing it with the learned potential PET-OMat"}, "ground_state": {"method": "r²SCAN", "program": "dft", "energy_above_hull_meV_per_atom": 12, "magnetic_order": "none"}, "notes_on_the_results": {"notes": ["No barrier is given for O by vacancies, since DFT moves the vacancy's atoms so far from the learned potential's places that it may be another one. The search ran in the learned potential PET-OMat, in a supercell of 80 atoms that repeats every 9.7 Å, with the crystal's lattice held. The vacancy is made by removing O²⁻, against a uniform background charge. As the potential relaxes it in this supercell, without DFT, the vacancy is lowest at O4. It is 0.03 eV higher at O3, 0.04 eV higher at O2, 0.20 eV higher at O5 and 0.36 eV higher at O1. In r²SCAN, O3 is the lowest, and O4 is as low, O1 is 0.01 eV higher, O6 is 0.04 eV higher, O5 is 0.22 eV higher and O2 is 0.56 eV higher. As DFT relaxed O4, an atom moved 1.0 Å, so its energy may be another form's. As DFT relaxed O3, an atom moved 1.0 Å, so its energy may be another form's. As DFT relaxed O2, an atom moved 1.1 Å, so its energy may be another form's. As DFT relaxed O5, an atom moved 1.2 Å, so its energy may be another form's. As DFT relaxed O1, an atom moved 1.3 Å, so its energy may be another form's. As DFT relaxed O6, an atom moved 1.3 Å, so its energy may be another form's. Energies are counted from the vacancy's lowest form, and the potential's values, in the same supercell, are in brackets. Those come from structures that the potential relaxed and DFT didn't. The vacancy's hops calculated in r²SCAN are one from O3 to O3, of 3.28 Å, with its saddle at 1.14 eV (1.77); one from O4 to O3, of 3.17 Å, at 1.47 eV (1.98); one from O4 to O3, of 2.86 Å along a, at 3.74 eV (1.78). DFT's steps broke off before they had settled the saddle at 3.74 eV, so that energy is only the last step's, and is no result. The potential's own energies, on structures that it relaxed and DFT didn't, give 1.98 eV in this supercell. DFT has no energy for the saddle that limits the path, and each figure that it has comes from a run that broke down, so it is no result. Within one search, any second potential only recalculates the energies, with no atom moved, and its figures aren't given here."]}, "run_times": {"this_calculation": ["The learned potential PET-MAD, relaxations and nudged elastic bands for a vacancy's hops (79 atoms, at least 31 paths, minima and saddles relaxed again with 319 atoms): 60 min on 16 vCPUs (Intel Xeon).", "The learned potential PET-OMat, relaxations and nudged elastic bands for a vacancy's hops (79 atoms, at least 32 paths, minima and saddles relaxed again with 319 atoms): 41 min on 16 vCPUs (AMD EPYC).", "The learned potential PET-OMat, finite-difference Hessian to precondition DFT's steps, 9 runs (79 atoms): 60 s to 1.8 min each on 4 vCPUs (AMD EPYC), summing to 13 min.", "r²SCAN single point, 80 runs (79 atoms, 1 k-point, charged cell): 16 to 29 s each on 4 vCPUs, summing to 29 min.", "Together these used 29 vCPU-hours."]}}